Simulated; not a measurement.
{"formula": "NiAs3", "space_group": "Im-3", "property": "relaxed structure and formation energy", "method": {"name": "r²SCAN", "program": "dft", "known_error": "On compounds other than oxides and halides in our tests, it missed measured formation enthalpies by 0.06 eV per atom and volumes by 1.6% on average. Its competing phases and elements may have used any of our builds. Put on one zero, their energies agreed within 0.13 meV per atom in nine of ten, but about one magnetic run in fifty ended in another state."}, "notes": ["A learned potential took the relaxation's first steps, and DFT finished it. No distortion of lower symmetry was looked for, except any that an order of spins or orbitals brings, so the crystal may be unstable against one.", "The hull is built from a list of measured and predicted phases of these elements, in the same method. Most of those were relaxed by a learned potential and then loosely by DFT, which in a few left the potential's cell as it was.", "In our tests the cohesive energies of 22 transition metals missed by 0.4 eV per atom on average, and a compound carries its elements' errors in proportion.", "The states at the Fermi level are averaged over about 0.1 eV.", "The formation energy is relative to ferromagnetic fcc Ni and black As (not its usual form).", "Our list of phases has no other structure of this formula, so none was compared."], "values": {"formation_energy_eV_per_atom": -0.191, "energy_above_hull_meV_per_atom": 18, "cohesive_energy_eV_per_atom": 3.51, "band_gap_eV": 0.0, "states_at_fermi_level_per_eV_per_atom": 0.59, "unenhanced_sommerfeld_coefficient_mJ_per_K2_per_mol_of_atoms": 1.4, "density_g_per_cm3": 6.5, "volume_Å3_per_atom": 18.1, "magnetic_order": "none", "dimensions_of_bonding": 3, "is_polar": false, "nearest_neighbours_Å": {"Ni–As": 2.39}, "neighbours": {"Ni": "6 As at 2.39 Å [NiAs₆ octahedron, angles 84 to 96°]", "As": "2 Ni at 2.39 Å and 2 As at 2.50 and 2.55 Å"}, "lowest_mixture_of_other_formulas": [{"formula": "NiAs2", "space_group": "Pnnm", "share_of_atoms": 0.75, "formation_energy_eV_per_atom": -0.28, "structure_is_from": "the Materials Project"}, {"formula": "As", "share_of_atoms": 0.25}], "energy_above_that_mixture_meV_per_atom": 18}, "measured": ["Measured: density 6.43 g/cm³ (skutterudite)."], "structure": {"cell": {"a": 8.335}, "sites": [["Ni", "8c", 0.25, 0.25, 0.25], ["As", "24g", 0, 0.15, 0.3471]], "relaxed_in": "r²SCAN", "before_relaxation": {"source": "a calculated one, made by putting other elements into a structure from the Materials Project or the Crystallography Open Database and relaxing it with the learned potential PET-OMat", "space_group": "Im-3", "cell": {"a": 8.393}, "sites": [["Ni", "8c", 0.25, 0.25, 0.25], ["As", "24g", 0, 0.1511, 0.3458]]}}, "notes_on_the_results": {"notes": ["Through its 6 As, Ni shares corners with 6 Ni (Ni–As–Ni 122°).", "The relaxed crystal is itself among the listed phases, one built by analogy with a form of CoAs₃.", "No lower state came from starting with parallel or opposed spins. The first, coarse run had moments, which died in the relaxation."]}, "run_times": {"relaxation_and_ground_state": ["The learned potential PET-OMat, first guess at the structure, which DFT may not use (16 atoms): 12 s on 4 vCPUs (AMD EPYC).", "r²SCAN single point, 9 runs: from 9 s to 46 s (both of those: 16 atoms, 5×5×5 k-mesh, spin-polarised, light settings) on 4 vCPUs, summing to 3.7 min.", "r²SCAN single point (16 atoms, 5×5×5 k-mesh, spin-polarised, light settings): 6 s on 16 vCPUs (AMD EPYC).", "r²SCAN relaxation, 2 runs (16 atoms, 5×5×5 k-mesh, spin-polarised, 5 steps): 16 to 18 s each on 16 vCPUs (AMD EPYC).", "r²SCAN single point with band energies (16 atoms, 6×6×6 k-mesh, bands at 59 k-points): 31 s on 4 vCPUs (Intel Xeon 6975P-C).", "Together these used 28 vCPU-minutes."]}}